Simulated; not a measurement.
{"fragment": "cyclo[CH2CH2CH2CH2CH2]", "formula": "C5H10", "face": "Ir(100)", "about": "Part of a network of reactions for the thermal atomic layer deposition of Ir on itself. The slab was cut from the crystal at rev-vdW-DF2's lattice (a = 3.859 Å), and is 7.7 Å thick, with its lowest 60% of atoms held. In rev-vdW-DF2 its surface energy is 22% above that of the lowest face that was tried, (111). In rev-vdW-DF2's tests of this slab with Cl, CO and an adatom, a finer k-mesh than the energies' moved an energy of adsorption by up to 0.009 eV (0.5%), a wider cell (where the site was the same) by 0.02 eV (0.9%), and more held layers by 0.06 eV (3.3%), where the percentages are of those energies' mean size. This face is as it was cut. A real clean Ir(100) takes on a denser, nearly hexagonal top layer, which many adsorbates undo, and which wasn't calculated.", "method": "Plane-wave PAW DFT. rev-vdW-DF2 made the structures and vibrations, from starts that learned potentials proposed, and r²SCAN+rVV10, optB88-vdW and RPBE are single points on those structures. optB88-vdW is close kin to rev-vdW-DF2, so their agreement shows little, and RPBE has no dispersion, so it binds large fragments too weakly. A star marks what is adsorbed. Each fragment is alone in its cell on a clean face, where a film that grows is crowded and rough. Energies are electronic, with no zero-point energy unless they say so. The slab is Ir80, with its lowest 48 atoms held, in a cell of 1.19 nm² by 25 Å, with a dipole correction. Its k-mesh is 2×2 shifted for structures and 3×3 shifted for energies, which are extrapolated from a Gaussian smearing of 0.2 eV. Each energy had a search for lower electronic states. rev-vdW-DF2's also tested for a magnet, and the other methods have spin only where it found one. Free molecules and solids were relaxed in rev-vdW-DF2 too, in cells and meshes of their own, and each method has one cutoff for them and the slab. Atoms count as bonded within 1.22 times the sum of their covalent radii plus 0.1 Å, and hollows of different stacking aren't told apart. Wavenumbers are with the slab held still, so by the reduced mass the stretch of a bond to one of its atoms is too low, by up to about half where that atom is much the lighter.", "search": "The learned potential PET-MAD relaxed 112 starts, which were made by docking it at random sites. It then tried 96 changes to the lowest. Another learned potential relaxed 144 more starts. DFT relaxed 4 of the proposed structures.", "known_errors": ["Against 9 binding energies of H, O and small molecules on Ru, Rh and Ir, derived from measurements, the mean absolute error was 0.33 eV (29% of the mean size) in rev-vdW-DF2, 0.49 (43%) in r²SCAN+rVV10, 0.33 (29%) in optB88-vdW and 0.29 (25%) in RPBE. In rev-vdW-DF2, all of them were too strong. RPBE's error is mostly that of NH₃ and two alkanes, which it binds too weakly or not at all. In rev-vdW-DF2, 7 differences between them of over 0.2 eV (0.61 on average) were 25% off, and 100% had the right sign. So rev-vdW-DF2 missed our pass mark (0.2 eV and 25%, with differences under 50% off and 85% right in sign). Trends between faces are barely tested. No measured case had a halogen, a precursor or a large ligand, or was on Mo or a compound.", "A random 75 early fragments were searched again, about three times as hard and from another seed. In rev-vdW-DF2 that found a state over 0.1 eV lower (3% of a mean formation energy) in 6 of them, by at most 0.8 eV. The larger ones among them had had about 50 to 65 starts on PET-MAD, where later ones have 112."], "adsorption_energy_eV": {"reaction": "cyclo[CH2CH2CH2CH2CH2](g) → cyclo[CH2CH2CH2CH2CH2]*", "rev-vdW-DF2": -0.69, "r²SCAN+rVV10": -0.86, "optB88-vdW": -0.75, "RPBE": 0.3, "range": "1.16 eV, 178% of their mean size (0.17 eV without RPBE)", "signs": "differ, but only by RPBE's"}, "formation_energy_eV": {"reaction": "5 CH4(g) → cyclo[CH2CH2CH2CH2CH2]* + 5 H2(g)", "rev-vdW-DF2": 2.77, "r²SCAN+rVV10": 3.07, "optB88-vdW": 2.72, "RPBE": 4.4, "range": "1.68 eV, 52% of their mean size (0.35 eV without RPBE)", "signs": "agree"}, "desorption": {"about": "Whole, by detailed balance with an ideal gas, assuming that every collision sticks with no barrier, on 15 sites a nm². It may react sooner. The adsorbate's atoms vibrate harmonically on a rigid slab, with imaginary modes and those under 50 cm⁻¹ raised to that, which understates the entropy of what is loosely bound.", "°C": [200, 300, 400], "rev-vdW-DF2_zero_point_change_on_adsorbing_eV": -0.1, "free_energy_of_adsorption_at_10_Pa_eV": {"rev-vdW-DF2": [0.44, 0.69, 0.93], "r²SCAN+rVV10": [0.28, 0.52, 0.77], "optB88-vdW": [0.38, 0.62, 0.87]}, "log10_rate_constant_per_s": {"rev-vdW-DF2": [8.7, 10.0, 10.9], "r²SCAN+rVV10": [6.9, 8.5, 9.6], "optB88-vdW": [8.0, 9.4, 10.4], "range": [1.8, 1.5, 1.3]}, "unbound_at_this_structure_or_too_weakly_bound_for_a_rate_in": ["RPBE"]}, "in_rev-vdW-DF2": {"bonded": "no bond to the slab", "bonds_to_the_slab_Å": "none, and the nearest contact is 2.11 Å", "own_bonds_Å": {"C1–C4": 1.55, "C4–C7": 1.53, "C7–C10": 1.53, "C1–C13": 1.53, "C10–C13": 1.53}, "bader_charge_e": 0.09, "bader_charges_e": {"C1": 0.03, "C4": 0.02, "C7": 0.02, "C10": 0.04, "C13": 0.02}, "work_function_eV": {"clean": 5.81, "with_it": 5.07}, "largest_move_of_a_slab_atom_Å": 0.02, "wavenumbers_cm-1": "41 46 76 101 107 123 150 289 534 599 715 772 830 873 887 897 911 939 1013 1030 1111 1143 1146 1160 1209 1212 1218 1260 1293 1293 1334 1344 1400 1410 1427 2412 2447 2789 2792 2918 2958 2975 2982 3000 3003", "structure_Å": "C1 0.00 0.00 3.37; H2 -0.40 0.44 4.30; H3 -0.41 0.62 2.54; C4 1.55 0.00 3.37; H5 1.96 0.61 2.54; H6 1.95 0.43 4.30; C7 1.97 -1.47 3.23; H8 2.93 -1.72 3.70; H9 2.12 -1.71 2.13; C10 0.77 -2.28 3.72; H11 0.77 -3.32 3.36; H12 0.77 -2.31 4.83; C13 -0.42 -1.47 3.23; H14 -0.57 -1.71 2.13; H15 -1.38 -1.72 3.70"}, "run_times": ["a search for a fragment's poses with the learned potential PET-MAD (95 atoms): 581 s on 16 vCPUs (AMD EPYC).", "relaxations with a learned potential, and not DFT (95 atoms): 34 s on one shared H100.", "rev-vdW-DF2 relaxation of a slab, 5 runs (80 to 95 atoms): 58 to 355 s each on 16 vCPUs (AMD EPYC, Intel Xeon).", "rev-vdW-DF2 single point on a slab, with a search for lower electronic states, 3 runs (80 to 95 atoms): 29 to 641 s each on 16 vCPUs (AMD EPYC).", "r²SCAN+rVV10 single point on a slab, with a search for lower electronic states, 2 runs (80 to 95 atoms): 193 to 626 s each on 16 vCPUs (AMD EPYC, Intel Xeon).", "optB88-vdW single point on a slab, with a search for lower electronic states, 2 runs (80 to 95 atoms): 49 to 143 s each on 16 vCPUs (AMD EPYC, Intel Xeon).", "RPBE single point on a slab, with a search for lower electronic states, 2 runs (80 to 95 atoms): 56 to 69 s each on 16 vCPUs (AMD EPYC, Intel Xeon).", "rev-vdW-DF2 force constants of an adsorbate by finite differences in the DFT code, 3 runs (95 atoms): 580 to 1,004 s each on 16 vCPUs (AMD EPYC, Intel Xeon)."]}